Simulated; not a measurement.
{"series": "Core levels after adsorption of OHx on bare C54-TiSi₂(001)", "what_changes": "the number of H", "about": "These values are gathered from the members' own records, and the series may have further members that aren't given here. A pair of members is compared in the methods that have both. The methods disagree on it if two put it in opposite orders, each by more than any stated margin, and it's otherwise too close to tell if one is within that margin. Signs are counted likewise. A percentage is null where the mean size is within the margin. Agreement between methods doesn't show that they're right.", "quantities": [{"quantity": "O 1s binding energy from the Fermi level, in eV", "methods_and_checks": ["Plane-wave PAW DFT in VASP 6.6.1, as the difference of total energies with and without a core hole, corrected on a surface for the hole's periodic images. Each functional takes the same structure, which r²SCAN+rVV10 in our DFT code relaxed, mostly from a learned potential's proposal. Each element's binding energies are tied to one measured line, so the functionals' agreement on their size shows little, and it's their changes between members that test them. The runs have a frozen core, and on our test molecules r²SCAN's 2p shifts of Al, Si, P and S were on average 6 to 7% larger than all-electron PySCF's, by up to 0.6 eV, and some metals' were off by as large a share or more. A small shift whose initial- and final-state parts nearly cancel can be off by a larger one. A member with unlike atoms of an element gives the sort that its note names. Unless the quantity names an element, that atom can be of another element from one member to the next, as the one that binds comes first. Outside metals each face has its own zero, its vacuum level, so a change of binding energy between faces includes that of their potentials, and spectra wouldn't show it as it stands. Members can differ in their site and coverage, and their own records have the known errors."], "members": [{"member": "O", "note": "1s of O, bonded to Si and Ti of the surface; its sort is unchecked against measurements", "r²SCAN": 529.89, "RPBE": 529.88, "PBEsol": 530.07}, {"member": "OH", "note": "1s of O in OH, bonded to H, and to Ti of the surface; its sort is unchecked against measurements", "r²SCAN": 530.95, "RPBE": 530.92, "PBEsol": 531.03}, {"member": "H2O", "note": "1s of O in H2O, bonded to 2 H, and to Ti of the surface; its sort is unchecked against measurements", "r²SCAN": 534.35, "RPBE": 534.15, "PBEsol": 534.16}], "agreement": {"margin": 0.1, "all methods": {"on_each_member's_sign": {"agree": 3, "disagree": 0}, "on_each_pair's_order": {"agree": 3, "disagree": 0}}, "RPBE against r²SCAN": {"on_each_member's_sign": {"agree": 3, "disagree": 0}, "on_each_pair's_order": {"agree": 3, "disagree": 0}, "mean_difference": -0.08, "mean_absolute_difference_as_percent_of_the_mean_size": 0.0, "mean_absolute_difference_in_changes_between_members_as_percent_of_their_mean_size": 4.3}, "PBEsol against r²SCAN": {"on_each_member's_sign": {"agree": 3, "disagree": 0}, "on_each_pair's_order": {"agree": 3, "disagree": 0}, "mean_difference": 0.0233, "mean_absolute_difference_as_percent_of_the_mean_size": 0.0, "mean_absolute_difference_in_changes_between_members_as_percent_of_their_mean_size": 8.3}}}, {"quantity": "shift from the substrate's own line, of a surface atom that the species has changed, in eV", "methods_and_checks": ["Plane-wave PAW DFT in VASP 6.6.1, as the difference of total energies with and without a core hole, corrected on a surface for the hole's periodic images. Each functional takes the same structure, which r²SCAN+rVV10 in our DFT code relaxed, mostly from a learned potential's proposal. Each element's binding energies are tied to one measured line, so the functionals' agreement on their size shows little, and it's their changes between members that test them. The runs have a frozen core, and on our test molecules r²SCAN's 2p shifts of Al, Si, P and S were on average 6 to 7% larger than all-electron PySCF's, by up to 0.6 eV, and some metals' were off by as large a share or more. A small shift whose initial- and final-state parts nearly cancel can be off by a larger one. A member with unlike atoms of an element gives the sort that its note names. Unless the quantity names an element, that atom can be of another element from one member to the next, as the one that binds comes first. Outside metals each face has its own zero, its vacuum level, so a change of binding energy between faces includes that of their potentials, and spectra wouldn't show it as it stands. Members can differ in their site and coverage, and their own records have the known errors."], "members": [{"member": "O", "note": "2p3/2 of surface Ti bonded to 6 Si, and to O of the species; its sort is unchecked against measurements", "r²SCAN": 0.76, "RPBE": 0.72, "PBEsol": 0.72}, {"member": "OH", "note": "2p3/2 of surface Ti bonded to 8 Si, and to O of the species; its sort is unchecked against measurements", "r²SCAN": 1.11, "RPBE": 1.04, "PBEsol": 1.04}, {"member": "H2O", "note": "2p3/2 of surface Ti bonded to 8 Si, and to O of the species; its sort is unchecked against measurements", "r²SCAN": 0.65, "RPBE": 0.6, "PBEsol": 0.61}], "agreement": {"margin": 0.1, "all methods": {"on_each_member's_sign": {"agree": 3, "disagree": 0}, "on_each_pair's_order": {"agree": 3, "disagree": 0}}, "RPBE against r²SCAN": {"on_each_member's_sign": {"agree": 3, "disagree": 0}, "on_each_pair's_order": {"agree": 3, "disagree": 0}, "mean_difference": -0.0533, "mean_absolute_difference_as_percent_of_the_mean_size": 6.3, "mean_absolute_difference_in_changes_between_members_as_percent_of_their_mean_size": 6.5}, "PBEsol against r²SCAN": {"on_each_member's_sign": {"agree": 3, "disagree": 0}, "on_each_pair's_order": {"agree": 3, "disagree": 0}, "mean_difference": -0.05, "mean_absolute_difference_as_percent_of_the_mean_size": 6.0, "mean_absolute_difference_in_changes_between_members_as_percent_of_their_mean_size": 6.5}}}]}